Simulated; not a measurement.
{"formula": "Ti4CoGa3", "space_group": "Pmm2", "property": "altermagnetism and spin splitting", "method": {"name": "r²SCAN", "program": "dft", "known_error": "Its classing of a given order agreed with a second analysis for all 137 antiferromagnets in our tests, so it is as sure as the calculated order and structure."}, "notes": ["The remaining notes are on the crystal's structure and ground state.", "r²SCAN puts the magnetic metals Cr, Fe and Co too low in energy beside many of their compounds, so one that has been made can seem unstable, most of all where that element is among its competing phases.", "r²SCAN can give a metal moments that are too large, or that the real one lacks, and can choose the wrong order."], "caution": "The crystal's structure or ground state is in some doubt; see the notes after the results.", "values": {"is_altermagnet": false, "largest_spin_moment_within_a_sphere_μB": 1.05}, "structure": {"cell": {"a": 3.088, "b": 4.012, "c": 9.909}, "sites": [["Ti", "1a", 0, 0, 0], ["Ti", "1b", 0, 0.5, 0.3409], ["Ti", "1c", 0.5, 0, 0.5278], ["Ti", "1d", 0.5, 0.5, 0.8227], ["Co", "1a", 0, 0, 0.7654], ["Ga", "1b", 0, 0.5, 0.605], ["Ga", "1c", 0.5, 0, 0.2548], ["Ga", "1d", 0.5, 0.5, 0.0959]], "relaxed_in": "r²SCAN", "starting_structure": "a calculated one from the Alexandria database"}, "ground_state": {"method": "r²SCAN", "program": "dft", "energy_above_hull_meV_per_atom": 91, "magnetic_order": "antiferromagnetic", "kind_of_order_is_decided_in_this_method": false}, "notes_on_the_results": {"notes": ["In the calculated order, spins are parallel out to 9.26 Å, and opposed in all of the Co–Co pairs at 9.91 Å and in none at 10.09 Å. The real crystal's pattern can be another.", "It isn't an altermagnet, since a translation takes one spin's atoms to the other's, which makes the two spins' bands the same at every k-point. None of the orders that were searched is one.", "The remaining notes are on the crystal's structure and ground state.", "The magnetic order is undecided, since the lowest states are too close to rank with confidence."]}}